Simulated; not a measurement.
{"formula": "NiCo2Se6", "space_group": "C2/m", "property": "optical response and colour of a metal", "method": {"name": "r²SCAN+rVV10", "program": "dft", "known_error": "In our tests on 21 metals, its reflectance near 633 nm missed the measured one by 4 percentage points in the median, but by 19 to 28 in copper, TiN and AuAl₂, and in an earlier test by 38 in VN."}, "notes": ["The spectrum is that of independent particles, without local fields or spin–orbit coupling. The free electrons' damping isn't calculated, but taken as 0.1 eV. The transitions between bands are smeared by 0.1 eV, and their lifetimes, which would smooth peaks and dips, are left out.", "A reflectance is a flat surface's at normal incidence, and the colour is that of its mirror reflection in daylight. They and ε are means over polarisations. The film is free-standing and has that mean ε, and the sunlight is AM1.5G. The sphere is far smaller than the wavelength, and a value for a range is a mean over photon energy. The dip is the lowest clear local minimum from 390 to 750 nm, and its place is only rough.", "Local fields would change ε most for light polarised perpendicular to its layers.", "The lowest plasmon is taken as the first energy at which ε₁ rises through zero with an ε₂ under 2, or under 5 if that zero is sharp. The strongest peak of energy loss can lie far higher. Over 8 eV ε₁ often grazes zero, so the plasmon can be many eV wide, and another zero could have counted. Its energy hasn't been tested against measurement."], "structure": {"cell": {"a": 10.471, "b": 3.603, "c": 10.296, "beta": 118.76}, "sites": [["Ni", "2a", 0, 0, 0], ["Co", "4i", 0.335, 0, 0.6667], ["Se", "4i", 0.1097, 0, 0.4476], ["Se", "4i", 0.2232, 0, 0.2233], ["Se", "4i", 0.4409, 0, 0.1126]], "relaxed_in": "r²SCAN+rVV10", "starting_structure": "a calculated one from the Alexandria database"}, "values": {"unscreened_plasma_energy_of_free_electrons_eV": 2.97, "least_unscreened_plasma_energy_over_polarisations_eV": 1.91, "polarisation_of_plasmon_and_onset": "in the direction in which the crystal conducts best", "lowest_plasmon_eV": 21.0, "interband_onset_eV": null, "reflectance_percent": {"450 nm": 50, "550 nm": 50, "633 nm": 48, "650 nm": 48}, "permittivity_at_633_nm": {"ε1": 2.1, "ε2": 17}, "dip_in_reflectance": {"wavelength_nm": 620, "reflectance_percent": 48}, "interband_ε2": {"0.5 eV": 22, "0.75 eV": 20, "1 eV": 20, "1.25 eV": 29, "1.5 eV": 22, "2 eV": 17, "3 eV": 10, "5 eV": 6.0}, "colour_CIELAB": {"L*": 76, "a*": -2, "b*": -1, "C*": 2}, "sunlight_absorbed_by_an_opaque_piece_percent": 49, "daylight_through_a_10_nm_film_percent": 27, "width_of_hyperbolic_range_eV": 0.0, "absorption_of_a_small_sphere_in_water_um2_per_um3": {"400 to 700 nm": 16, "700 to 1350 nm": 5.7}, "mean_interband_ε2_from_800_to_2500_nm": 23}, "ground_state": {"method": "r²SCAN+rVV10", "program": "dft", "energy_above_hull_meV_per_atom": 58, "magnetic_order": "none"}, "notes_on_the_results": {"notes": ["The free electrons' plasma energy is 2.97 eV (3.8 along b, 2.9 at 7° from c and 1.9 nearly perpendicular to the bc plane). The plasmon is given for light polarised in the direction in which the crystal conducts best. That polarisation's ε₁ first rises through zero at 1.01 eV, but with an ε₂ of 14 that is too damped to count as a plasmon. The lowest zero that is sharp, or has little loss, is the plasmon at 21.00 eV.", "Up to 8 eV, the mean ε₂ of the transitions between bands has a local peak of 29 at 1.3 eV. For light polarised in the direction in which the crystal conducts best, the ε₂ of the transitions between bands is already over 1 at 0.3 eV, the lowest energy that is looked at, so no onset is given. A clear window, in which it stays under 1 just above the plasmon, is looked for only where the plasmon lies under 5 eV.", "At 633 nm, by axis, ε is −6.8 + 26i at 23° from c, 6.4 + 13i at 51° from a and 6.6 + 12i along b. Depending on the polarisation, the reflectance runs from 40 to 63%, a contrast of 23 points.", "The absorption of a small sphere of it in water has no strong, clear peak between 0.5 and 5 eV, but rises to 70 μm² per μm³ by 5 eV. The sphere's plasmon needs ε₁ near −3.5 and a small ε₂.", "From 1.37 eV to 7.46 eV, ε₁ is negative for one polarisation and positive for another, and that is the widest of several such stretches. But to count as hyperbolic it has to be larger in size than ε₂ in both, and no such range is 0.05 eV wide. Within that stretch it comes nearest at 2.30 eV, where ε is −8.5 + 18i at 17° from c and 8.2 + 17i along b."]}, "run_times": {"this_property": ["r²SCAN+rVV10 single point with independent-particle optics (9 atoms, 384 k-points, 192-point k-mesh for the optics, 140 bands, k·p interpolation between the k-points): 51 s on 16 vCPUs (AMD EPYC)."]}}